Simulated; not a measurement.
{"formula": "LaNiP", "space_group": "P6_3/mmc", "property": "optical response and colour of a metal", "method": {"name": "r²SCAN", "program": "dft", "known_error": "In our tests on 21 metals, its reflectance near 633 nm missed the measured one by 4 percentage points in the median, but by 19 to 28 in copper, TiN and AuAl₂, and in an earlier test by 38 in VN."}, "notes": ["The spectrum is that of independent particles, without local fields or spin–orbit coupling. The free electrons' damping isn't calculated, but taken as 0.1 eV. The transitions between bands are smeared by 0.1 eV, and their lifetimes, which would smooth peaks and dips, are left out.", "A reflectance is a flat surface's at normal incidence, and the colour is that of its mirror reflection in daylight. They and ε are means over polarisations. The film is free-standing and has that mean ε, and the sunlight is AM1.5G. The sphere is far smaller than the wavelength, and a value for a range is a mean over photon energy.", "r²SCAN misplaces the f levels of La, so the transitions from or to them are unreliable.", "The lowest plasmon is taken as the first energy at which ε₁ rises through zero with an ε₂ under 2, or under 5 if that zero is sharp. The strongest peak of energy loss can lie far higher. Over 8 eV ε₁ often grazes zero, so the plasmon can be many eV wide, and another zero could have counted. Its energy hasn't been tested against measurement."], "structure": {"cell": {"a": 4.015, "c": 16.475}, "sites": [["La", "2a", 0, 0, 0], ["La", "2b", 0, 0, 0.25], ["Ni", "4f", "1/3", "2/3", 0.1236], ["P", "4f", "1/3", "2/3", 0.6255]], "relaxed_in": "r²SCAN", "starting_structure": "a calculated one from the Materials Project"}, "values": {"unscreened_plasma_energy_of_free_electrons_eV": 2.36, "least_unscreened_plasma_energy_over_polarisations_eV": 1.29, "polarisation_of_plasmon_and_onset": "across c", "lowest_plasmon_eV": 14.5, "interband_onset_eV": null, "reflectance_percent": {"450 nm": 40, "550 nm": 42, "633 nm": 42, "650 nm": 42}, "permittivity_at_633_nm": {"ε1": 6.6, "ε2": 15}, "interband_ε2": {"0.5 eV": 13, "0.75 eV": 14, "1 eV": 21, "1.25 eV": 23, "1.5 eV": 17, "2 eV": 14, "3 eV": 9.8, "5 eV": 7.7}, "colour_CIELAB": {"L*": 71, "a*": -2, "b*": 2, "C*": 2}, "sunlight_absorbed_by_an_opaque_piece_percent": 55, "daylight_through_a_10_nm_film_percent": 33, "width_of_hyperbolic_range_eV": 0.12, "absorption_of_a_small_sphere_in_water_um2_per_um3": {"400 to 700 nm": 16, "700 to 1350 nm": 6.4}, "mean_interband_ε2_from_800_to_2500_nm": 18}, "ground_state": {"method": "r²SCAN", "program": "dft", "energy_above_hull_meV_per_atom": 11, "magnetic_order": "none"}, "notes_on_the_results": {"notes": ["The free electrons' plasma energy is 2.36 eV (2.7 across c and 1.3 along c). The plasmon is given for light polarised across c, where the crystal conducts best. That polarisation's ε₁ first rises through zero at 0.59 eV, but with an ε₂ of 15 that is too damped to count as a plasmon. The lowest zero that is sharp, or has little loss, is the plasmon at 14.50 eV.", "Up to 8 eV, the mean ε₂ of the transitions between bands has local peaks of 25 at 1.2 eV, 9.5 at 5.7 eV and 8.1 at 7.3 eV. For light polarised across c, the ε₂ of the transitions between bands is already over 1 at 0.3 eV, the lowest energy that is looked at, so no onset is given. A clear window, in which it stays under 1 just above the plasmon, is looked for only where the plasmon lies under 5 eV.", "At 633 nm, by axis, ε is 5.3 + 10i across c and 9.3 + 23i along c. Depending on the polarisation, it reflects 37% across c and 51% along c, a contrast of 14 points.", "Between 0.5 and 5 eV, a small sphere of it in water absorbs with its most prominent peak at 1.65 eV, where its cross-section for each volume is 12 μm² per μm³ and ε is −0.07 + 10i for the polarisation that absorbs most. By 5 eV that cross-section has risen further, to 39. The sphere's plasmon needs ε₁ near −3.5 and a small ε₂.", "From 0.33 eV to 0.45 eV the crystal is hyperbolic: ε₁ is negative for one polarisation and positive for another, and in both larger in size than ε₂. The loss matters least at 0.36 eV, where ε is −50 + 41i across c and 15 + 11i along c. Its lower end is set by the positive ε₁, where ε is 11 + 12i along c. Its upper end is set by the negative ε₁, where ε is −22 + 23i across c.", "The remaining notes are on the crystal's structure and ground state.", "The crystal lies 11 meV per atom above another structure of this formula, in space group P6_3/mmc too but with its atoms arranged differently."]}, "run_times": {"this_property": ["r²SCAN single point with independent-particle optics (12 atoms, 363 k-points, 135 empty bands): 17 min on 4 vCPUs (AMD EPYC)."]}}